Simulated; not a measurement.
{"formula": "Mg2TeSe", "space_group": "Cm", "property": "piezoelectric response", "method": {"name": "r²SCAN+rVV10, from the Berry phases and stresses of strained cells, the Born charges and the vibrations at Γ, at 0 K, with the response to a field in r²SCAN", "program": "dft", "known_error": "In our tests of r²SCAN on three crystals like wurtzite, d₃₃ was 2 to 20% from the measured one, and a soft crystal's coefficients, or those whose electrons' and atoms' parts largely cancel, can be much further off."}, "notes": ["The coefficients are the independent ones of one domain, in Voigt's notation, with x along a and y in the plane of a and b. e is for a held strain, and d for a free crystal.", "The values leave out spin–orbit coupling.", "The remaining notes are on the crystal's structure and ground state.", "The gap in r²SCAN+rVV10 is typically 20 to 30% too narrow, by our tests.", "With spin–orbit coupling a gap in r²SCAN+rVV10 is usually too narrow, so it needn't be nearer the real one than the gap without."], "structure": {"cell": {"a": 14.476, "b": 4.377, "c": 7.567, "beta": 100.3}, "sites": [["Mg", "2a", 0, 0, 0], ["Mg", "2a", 0.2345, 0, 0.7426], ["Mg", "2a", 0.4795, 0, 0.4596], ["Mg", "2a", 0.7451, 0, 0.2121], ["Te", "2a", 0.4294, 0, 0.7971], ["Te", "2a", 0.6741, 0, 0.5307], ["Se", "2a", 0.1814, 0, 0.0488], ["Se", "2a", 0.9257, 0, 0.2862]], "relaxed_in": "r²SCAN+rVV10", "starting_structure": "a calculated one from the Alexandria database"}, "values": {"largest_longitudinal_e_C_per_m2": 0.25, "largest_longitudinal_d_pC_per_N": 5.5, "largest_shear_d_pC_per_N": 9.3, "size_of_hydrostatic_d_pC_per_N": 0.3, "largest_longitudinal_g_mV_m_per_N": 85.3, "largest_thickness_coupling_k2_percent": 1.3, "largest_shear_thickness_coupling_k2_percent": 2.9, "largest_clamped_film_e31f_C_per_m2": 0.21, "largest_harvesting_figure_GPa": 0.7, "e_C_per_m2": {"e11": 0.22, "e12": -0.08, "e13": -0.11, "e15": 0.08, "e24": -0.17, "e26": -0.08, "e31": 0.1, "e32": -0.18, "e33": 0.1, "e35": -0.12}, "d_pC_per_N": {"d11": 5.0, "d12": -1.9, "d13": -2.8, "d15": 3.6, "d24": -8.0, "d26": -3.2, "d31": 2.1, "d32": -4.1, "d33": 2.1, "d35": -5.5}, "elastic_constants_GPa": {"C11": 72.0, "C12": 27.8, "C13": 32.6, "C22": 69.8, "C23": 36.4, "C33": 63.0, "C44": 19.4, "C55": 15.9, "C66": 11.4, "C15": 2.1, "C25": 5.0, "C35": -8.1, "C46": 5.1}}, "ground_state": {"method": "r²SCAN+rVV10", "program": "dft", "energy_above_hull_meV_per_atom": 26, "magnetic_order": "none"}, "notes_on_the_results": {"notes": ["The longitudinal e is largest in size along (x, y, z) = (0.98, 0.00, 0.18), at +0.25 C/m². Of that, −0.48 comes from the electrons with the atoms held, and +0.73 from the atoms' shifts.", "A plate's most nearly longitudinal thickness vibration has a coupling k² of up to 1.3%, with the plate's normal along (x, y, z) = (0.98, 0.00, 0.19). Along it, the static permittivity with the cell held is 7.0, and the stiffness against stretching is 73 GPa. A shear thickness vibration's k² is up to 2.9%, with the normal along (x, y, z) = (0.75, 0.50, 0.43). Its motion is along (x, y, z) = (−0.65, 0.71, 0.29), with an e of 0.20 C/m² in size and a stiffness at zero field of 21.8 GPa. The static permittivity along that normal is 7.0.", "In a film that its substrate holds in the plane, the transverse coefficient e₃₁,f, which is the charge on its faces for a stretch in the plane, is up to 0.21 C/m² in size, with the film's normal along (x, y, z) = (0.25, 0.81, 0.53). With that normal, e₃₁,f is +0.21 C/m² for a stretch along (x, y, z) = (0.86, 0.07, −0.51), against +0.20 for one across that. Of the +0.21, −0.44 comes from the electrons with the atoms held, and +0.65 from the atoms' shifts. The harvesting figure e₃₁,f²/ε is up to 0.7 GPa, with the normal along (x, y, z) = (0.25, 0.81, 0.53), where the film's relative permittivity is 7.1.", "In size, the largest longitudinal d is 5.5 pC/N, along (x, y, z) = (0.98, 0.00, 0.17). The largest voltage coefficient g of a plate with electrodes on its faces, which is d over the free crystal's permittivity, both along its normal, is 85.3 mV m/N, along (x, y, z) = (0.98, 0.00, 0.17). The largest shear coefficient of any cut is 9.3 pC/N in size, with the field along (x, y, z) = (0.42, 0.00, 0.91), and the shear in the plane normal to the field. The hydrostatic coefficient, which is the polarisation that an equal pressure on all sides gives, is 0.3 pC/N in size."]}, "run_times": {"this_property": ["r²SCAN+rVV10 finite-difference Γ-point phonons with their ground state (8 atoms, 72 k-points): 94 s on 16 vCPUs (AMD EPYC).", "r²SCAN DFPT permittivity and Born charges with their ground state (8 atoms, 72 k-points, further k-points of its own for the field's response): 25 s on 16 vCPUs (AMD EPYC).", "r²SCAN+rVV10 single point with Berry-phase polarisation, 5 runs (8 atoms, 144 k-points): 88 to 91 s each on 4 vCPUs (AMD EPYC), summing to 7.5 min.", "r²SCAN+rVV10 single point with Berry-phase polarisation, 4 runs (8 atoms, 144 k-points): 32 to 49 s each on 16 vCPUs (AMD EPYC), summing to 2.6 min.", "Together these used 1.7 vCPU-hours."]}}